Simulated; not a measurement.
{"material": "amorphous Mg₀.₇Si₀.₃O₁.₃ on Si", "family": "amorphous insulators on silicon, germanium and other cubic channels", "design": {"channel": "Si", "host": "Mg", "guest": "Si", "share": 0.3, "nitrogen": 0}, "what": "one cell of amorphous Mg₀.₇Si₀.₃O₁.₃", "formula": "Mg38O70Si16", "method": "Quenched from the melt with the learned potential PET-MAD, which also gave the vibrations, and relaxed with its cell in r²SCAN (our DFT code). The gap with vibrations is from one snapshot, so its difference from the gap at rest is noisy. A gap is at Γ. It passes over one filled level for every 20 anions, and up to as many empty ones that are spread over fewer than ten atoms. The optical permittivity is from r²SCAN in VASP.", "check_against_measurements": {"summary": "This method failed its check, against internal photoemission from one group on 12 channels and photoemission from seven groups on silicon. Between channels, a change in the insulator's conduction edge over the channel's valence edge was 0.68 eV off (root mean square), where 0.5 was allowed and predicting no change gives 0.70. A change of insulator was 0.69 eV off for electrons, against 0.64, and 0.87 for holes, against 0.92. Without silica, both were about twice as far off as predicting no change. Against internal photoemission, the conduction edges of insulators other than silica lay 0.5 eV too low on silicon, on average, and 0.5 eV too high on germanium. Barriers for holes were 0.7 eV too high on average, and Al₂O₃'s and HfO₂'s on silicon 0.9 to 2.3 eV too high. Nine of the alloy channels weren't compared, SiGe among them. The channel's gap, which the barrier for electrons subtracts, is unchecked, as are the density, the permittivity and the bonds.", "properties": {}}, "caveats": ["By our own rule, a cell is partly crystallised if its cations' strongest Bragg peak is over half a perfect crystal's. Glassy ones have 0.15 to 0.4 of it, and some lie between.", "The hybrid's gaps of these glasses can miss those of real films by about 2 eV either way. Silica's is 9.9 eV against a measured 8.9 (Afanas'ev and Stesmans, 2000)."], "quench_ps": 15.0, "partly_crystallised": false, "density_g_cm3": 2.775, "optical_permittivity_zz": 2.59, "gap_ev": {"r2scan": 4.208, "hse06": 5.285, "dielectric_dependent_pbe0": 7.357, "dielectric_dependent_pbe0_with_vibrations": 7.04}, "cations": {"Mg": {"anions_around": 4.658, "median_bond_angstrom": 2.021}, "Si": {"anions_around": 4.0, "median_bond_angstrom": 1.627}}, "largest_force_left_ev_angstrom": 0.02, "structure_from_learned_potential": {"lattice_angstrom": [[11.445, 0.0, 0.0], [0.0, 11.445, 0.0], [0.0, 0.0, 11.445]], "sites_fractional": [["Si", 0.1555, 0.0679, 0.5659], ["O", 0.1984, 0.6466, 0.4099], ["Si", 0.7044, 0.1264, 0.3092], ["O", 0.9273, 0.5642, 0.2143], ["Mg", 0.0394, 0.723, 0.7709], ["O", 0.0252, 0.5043, 0.5218], ["O", 0.1871, 0.9848, 0.1139], ["Mg", 0.2649, 0.2963, 0.9601], ["Mg", 0.5482, 0.843, 0.5228], ["O", 0.1739, 0.2368, 0.2419], ["O", 0.7943, 0.157, 0.0124], ["O", 0.6562, 0.7791, 0.4002], ["Mg", 0.1309, 0.8059, 0.4707], ["Mg", 0.7188, 0.8375, 0.7402], ["O", 0.1302, 0.3093, 0.8383], ["Mg", 0.9717, 0.7399, 0.2894], ["O", 0.1113, 0.8278, 0.8953], ["Si", 0.7279, 0.7356, 0.1313], ["O", 0.8036, 0.539, 0.4594], ["Mg", 0.3353, 0.0673, 0.128], ["O", 0.9264, 0.5094, 0.9729], ["O", 0.7276, 0.9371, 0.8948], ["O", 0.3888, 0.8497, 0.2394], ["Mg", 0.8592, 0.9672, 0.1686], ["O", 0.5246, 0.1378, 0.5712], ["O", 0.3217, 0.8617, 0.4691], ["Mg", 0.9769, 0.4301, 0.8221], ["Si", 0.8212, 0.2741, 0.6939], ["O", 0.3667, 0.5407, 0.2707], ["O", 0.2239, 0.6261, 0.8869], ["O", 0.0968, 0.8599, 0.3042], ["Mg", 0.4528, 0.8302, 0.073], ["Mg", 0.4265, 0.3888, 0.5908], ["O", 0.6808, 0.6673, 0.7349], ["O", 0.7911, 0.3918, 0.1135], ["O", 0.6144, 0.8192, 0.1211], ["Mg", 0.6821, 0.4305, 0.507], ["Mg", 0.4492, 0.3961, 0.3196], ["O", 0.6471, 0.4904, 0.9262], ["O", 0.1544, 0.3237, 0.537], ["Mg", 0.2144, 0.8226, 0.1808], ["O", 0.5216, 0.3846, 0.1567], ["Si", 0.5559, 0.6188, 0.6859], ["Si", 0.4021, 0.1301, 0.6399], ["O", 0.128, 0.1446, 0.6847], ["Si", 0.143, 0.3614, 0.1869], ["Mg", 0.0801, 0.9714, 0.9857], ["O", 0.1414, 0.9338, 0.5957], ["Mg", 0.9286, 0.1569, 0.3802], ["O", 0.4729, 0.581, 0.8022], ["Mg", 0.8478, 0.0805, 0.8751], ["O", 0.6936, 0.025, 0.2074], ["Mg", 0.4582, 0.1448, 0.4111], ["Mg", 0.1204, 0.0365, 0.2671], ["O", 0.3195, 0.0556, 0.3125], ["O", 0.1844, 0.65, 0.1806], ["O", 0.0038, 0.3592, 0.1418], ["O", 0.9359, 0.7589, 0.469], ["O", 0.8164, 0.3469, 0.8158], ["Mg", 0.8918, 0.2193, 0.1366], ["Mg", 0.9386, 0.4826, 0.3645], ["O", 0.6034, 0.4645, 0.3535], ["O", 0.6812, 0.6166, 0.1881], ["O", 0.3686, 0.2258, 0.0789], ["O", 0.9553, 0.3226, 0.6554], ["Mg", 0.3667, 0.994, 0.8742], ["Si", 0.4799, 0.3027, 0.0479], ["O", 0.9527, 0.32, 0.42], ["O", 0.8809, 0.8041, 0.8063], ["O", 0.4606, 0.9941, 0.0189], ["Si", 0.021, 0.362, 0.5343], ["Si", 0.8342, 0.8464, 0.932], ["O", 0.5861, 0.2301, 0.9964], ["Mg", 0.2736, 0.5795, 0.0483], ["Mg", 0.3132, 0.6273, 0.7378], ["Mg", 0.5202, 0.559, 0.1821], ["O", 0.7699, 0.063, 0.423], ["O", 0.2971, 0.7787, 0.0347], ["O", 0.1502, 0.4553, 0.2968], ["O", 0.8264, 0.8019, 0.2124], ["Si", 0.23, 0.5783, 0.2926], ["O", 0.4777, 0.7221, 0.6282], ["O", 0.9365, 0.5818, 0.7431], ["Mg", 0.6028, 0.8875, 0.2776], ["Mg", 0.294, 0.8591, 0.6469], ["O", 0.4574, 0.6015, 0.0301], ["Mg", 0.6922, 0.6177, 0.361], ["Mg", 0.6921, 0.0942, 0.5864], ["O", 0.3854, 0.3048, 0.4378], ["O", 0.9177, 0.92, 0.0163], ["O", 0.7827, 0.7253, 0.9959], ["Si", 0.5101, 0.5188, 0.926], ["O", 0.0161, 0.099, 0.886], ["O", 0.8102, 0.1341, 0.717], ["O", 0.2417, 0.1213, 0.8932], ["O", 0.2153, 0.4132, 0.0766], ["O", 0.3764, 0.2556, 0.7002], ["O", 0.9608, 0.0857, 0.2261], ["O", 0.7931, 0.2324, 0.2779], ["O", 0.5072, 0.967, 0.3973], ["Mg", 0.6327, 0.0635, 0.0282], ["Mg", 0.9037, 0.6166, 0.5736], ["Mg", 0.1816, 0.5657, 0.5548], ["O", 0.5622, 0.4993, 0.6087], ["Mg", 0.7939, 0.8626, 0.4701], ["O", 0.3932, 0.0099, 0.7104], ["O", 0.7314, 0.2918, 0.5878], ["O", 0.1779, 0.7092, 0.6509], ["O", 0.2939, 0.4824, 0.6505], ["O", 0.0883, 0.1068, 0.4467], ["O", 0.2936, 0.1123, 0.539], ["O", 0.5845, 0.1998, 0.3167], ["Mg", 0.6752, 0.3538, 0.2386], ["Mg", 0.2243, 0.3314, 0.6894], ["O", 0.6894, 0.9165, 0.5995], ["Si", 0.91, 0.471, 0.107], ["Mg", 0.2274, 0.2378, 0.4074], ["Si", 0.1239, 0.1622, 0.8256], ["Mg", 0.7926, 0.5874, 0.859], ["Mg", 0.7276, 0.3236, 0.9617], ["Si", 0.2375, 0.7674, 0.9085], ["Si", 0.3738, 0.9285, 0.3575], ["O", 0.3286, 0.8242, 0.8165], ["O", 0.431, 0.3948, 0.9424]]}, "structure_after_r2scan": {"lattice_angstrom": [[11.428, -0.148, -0.057], [-0.148, 11.277, -0.083], [-0.057, -0.083, 11.58]], "sites_fractional": [["Si", 0.1527, 0.0693, 0.5646], ["O", 0.2018, 0.6472, 0.4092], ["Si", 0.699, 0.1274, 0.3087], ["O", 0.9326, 0.5653, 0.2184], ["Mg", 0.0378, 0.7302, 0.766], ["O", 0.0267, 0.5081, 0.5246], ["O", 0.1864, 0.984, 0.113], ["Mg", 0.2651, 0.2928, 0.9619], ["Mg", 0.5471, 0.8399, 0.5216], ["O", 0.1735, 0.2319, 0.2419], ["O", 0.7933, 0.156, 0.0124], ["O", 0.6533, 0.7772, 0.3982], ["Mg", 0.1335, 0.8073, 0.4654], ["Mg", 0.7185, 0.8396, 0.7391], ["O", 0.1327, 0.3114, 0.8384], ["Mg", 0.9668, 0.7422, 0.2911], ["O", 0.1134, 0.8291, 0.8919], ["Si", 0.7276, 0.7306, 0.1296], ["O", 0.8056, 0.538, 0.4587], ["Mg", 0.3391, 0.0622, 0.1314], ["O", 0.9342, 0.5125, 0.9771], ["O", 0.7234, 0.9337, 0.897], ["O", 0.3905, 0.8468, 0.2391], ["Mg", 0.8539, 0.9686, 0.1654], ["O", 0.5219, 0.1394, 0.5721], ["O", 0.3207, 0.8608, 0.4695], ["Mg", 0.9825, 0.4363, 0.826], ["Si", 0.8215, 0.2773, 0.6966], ["O", 0.3728, 0.5415, 0.2752], ["O", 0.2229, 0.6212, 0.8838], ["O", 0.0984, 0.8588, 0.3018], ["Mg", 0.4526, 0.8225, 0.0684], ["Mg", 0.4251, 0.3912, 0.5873], ["O", 0.6846, 0.6658, 0.7356], ["O", 0.7949, 0.392, 0.1119], ["O", 0.6119, 0.8099, 0.1221], ["Mg", 0.6827, 0.4276, 0.5062], ["Mg", 0.4526, 0.3919, 0.3174], ["O", 0.647, 0.4901, 0.9282], ["O", 0.1541, 0.3267, 0.5421], ["Mg", 0.2121, 0.821, 0.1785], ["O", 0.5237, 0.3856, 0.1543], ["Si", 0.5583, 0.6165, 0.6874], ["Si", 0.4002, 0.1326, 0.6409], ["O", 0.1241, 0.1443, 0.6837], ["Si", 0.1451, 0.3578, 0.188], ["Mg", 0.0804, 0.9732, 0.9838], ["O", 0.1379, 0.933, 0.5927], ["Mg", 0.9266, 0.1555, 0.3791], ["O", 0.4763, 0.5793, 0.803], ["Mg", 0.8459, 0.0809, 0.8751], ["O", 0.6883, 0.0239, 0.2064], ["Mg", 0.4544, 0.1448, 0.4134], ["Mg", 0.1199, 0.0388, 0.2634], ["O", 0.32, 0.0522, 0.3135], ["O", 0.191, 0.6452, 0.1813], ["O", 0.0058, 0.3587, 0.1438], ["O", 0.9327, 0.7623, 0.4671], ["O", 0.8167, 0.3536, 0.8171], ["Mg", 0.8887, 0.2201, 0.1386], ["Mg", 0.9406, 0.4824, 0.3674], ["O", 0.6058, 0.4616, 0.3552], ["O", 0.6849, 0.609, 0.1876], ["O", 0.3689, 0.2216, 0.0779], ["O", 0.956, 0.3259, 0.6584], ["Mg", 0.3669, 0.9959, 0.8755], ["Si", 0.4805, 0.301, 0.0464], ["O", 0.9528, 0.3191, 0.4239], ["O", 0.8804, 0.8101, 0.8069], ["O", 0.4608, 0.9898, 0.0195], ["Si", 0.0208, 0.3641, 0.5383], ["Si", 0.8314, 0.8454, 0.9322], ["O", 0.5848, 0.2286, 0.9935], ["Mg", 0.2712, 0.5789, 0.0454], ["Mg", 0.3187, 0.6342, 0.7386], ["Mg", 0.5182, 0.5623, 0.1808], ["O", 0.7647, 0.0639, 0.4208], ["O", 0.2928, 0.7768, 0.0334], ["O", 0.1568, 0.4507, 0.2994], ["O", 0.8255, 0.8018, 0.2104], ["Si", 0.2362, 0.5779, 0.2938], ["O", 0.4811, 0.7202, 0.6311], ["O", 0.9363, 0.5841, 0.7437], ["Mg", 0.5963, 0.8828, 0.2764], ["Mg", 0.2895, 0.8629, 0.6481], ["O", 0.4579, 0.6041, 0.0283], ["Mg", 0.6952, 0.6161, 0.3606], ["Mg", 0.6897, 0.0972, 0.5858], ["O", 0.3839, 0.3064, 0.4368], ["O", 0.917, 0.9205, 0.0168], ["O", 0.7807, 0.7221, 0.9951], ["Si", 0.5107, 0.5189, 0.9263], ["O", 0.0143, 0.1001, 0.8847], ["O", 0.8076, 0.1358, 0.7204], ["O", 0.2394, 0.12, 0.89], ["O", 0.2176, 0.4091, 0.0793], ["O", 0.3764, 0.2602, 0.7], ["O", 0.9586, 0.0864, 0.2265], ["O", 0.7902, 0.2346, 0.2773], ["O", 0.5078, 0.9654, 0.3989], ["Mg", 0.6312, 0.0615, 0.0269], ["Mg", 0.9042, 0.6189, 0.5741], ["Mg", 0.1864, 0.5692, 0.5538], ["O", 0.5653, 0.4969, 0.6088], ["Mg", 0.7909, 0.8662, 0.4691], ["O", 0.3891, 0.0125, 0.7124], ["O", 0.7326, 0.2918, 0.59], ["O", 0.179, 0.712, 0.6521], ["O", 0.2986, 0.4886, 0.6482], ["O", 0.0867, 0.1077, 0.4465], ["O", 0.2914, 0.1135, 0.5404], ["O", 0.5793, 0.1991, 0.3163], ["Mg", 0.6783, 0.3602, 0.2356], ["Mg", 0.2267, 0.3384, 0.6931], ["O", 0.6892, 0.9171, 0.5992], ["Si", 0.9156, 0.4727, 0.1085], ["Mg", 0.2227, 0.244, 0.4089], ["Si", 0.1224, 0.1624, 0.8227], ["Mg", 0.7923, 0.5815, 0.8564], ["Mg", 0.7285, 0.324, 0.9616], ["Si", 0.2365, 0.7649, 0.9066], ["Si", 0.3736, 0.9254, 0.3581], ["O", 0.331, 0.8207, 0.8172], ["O", 0.4301, 0.3927, 0.9431]]}, "run_times": ["r²SCAN and HSE06 on the channel's crystal in our DFT code (8 atoms): 26 s on 16 vCPUs (Intel Xeon).", "melt, quench and vibrations of the glass with PET-MAD, 6 runs (124 atoms): 2,793 to 3,827 s each on 4 vCPUs (AMD EPYC).", "r²SCAN relaxation of the glass in our DFT code, 6 runs (124 atoms): 147 to 289 s each on 16 vCPUs (AMD EPYC, Intel Xeon).", "levels of the glass in our DFT code, once with HSE06 and twice with dielectric-dependent PBE0, 6 runs (124 atoms): 283 to 440 s each on 16 vCPUs (AMD EPYC, Intel Xeon).", "melt and quench of the insulator on the channel with PET-MAD, 10 runs (242 atoms): 721 to 1,336 s each on 16 vCPUs (AMD EPYC, Intel Xeon).", "r²SCAN relaxation of the stack in our DFT code, 10 runs (242 atoms): 90 to 285 s each on 16 vCPUs (AMD EPYC, Intel Xeon)."]}